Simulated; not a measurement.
{"formula": "SrRu2C2", "space_group": "Fddd", "property": "electric field gradients and quadrupole couplings", "method": {"name": "r²SCAN", "program": "dft", "known_error": "In our tests on 74 crystals, 83 quadrupole couplings of various elements lay typically 10% from the measured ones, and within 25% four times in five, though small ones can be far off."}, "notes": ["The gradients are for atoms at rest. Vzz is the tensor's principal value of largest size. A coupling is the size of eQVzz/h, for the isotope's tabulated quadrupole moment Q (Stone, IAEA, INDC(NDS)-0833, 2021)."], "caution": "Some of these results are doubtful; see the notes after them.", "values": {"sites": {"Sr": {"Vzz_1e21_V_per_m2": 3.51, "asymmetry": 0.28, "isotope": "87Sr", "quadrupole_coupling_size_MHz": 25.9, "highest_NQR_line_MHz": 4.28}, "Ru": {"Vzz_1e21_V_per_m2": 5.67, "asymmetry": 0.53, "Vzz_axis": "at 66° to its shortest bond (to C)", "isotope": "101Ru", "quadrupole_coupling_size_MHz": 63.1, "highest_NQR_line_MHz": 18.0}, "C": {"Vzz_1e21_V_per_m2": -1.7, "asymmetry": 0.86}}}, "structure": {"origin_choice": 2, "cell": {"a": 6.152, "b": 9.137, "c": 10}, "sites": [["Sr", "8a", 0.125, 0.125, 0.125], ["Ru", "16g", 0.125, 0.125, 0.4912], ["C", "16f", 0.125, 0.4488, 0.125]], "relaxed_in": "r²SCAN", "starting_structure": "a guess, made by putting other elements into a structure that a learned potential had relaxed, and scaling its cell"}, "ground_state": {"method": "r²SCAN", "program": "dft", "energy_above_hull_meV_per_atom": 18, "magnetic_order": "none"}, "notes_on_the_results": {"notes": ["By Löwdin's projections, Ru's d orbitals hold 7.14 electrons, and dxy + dx²−y² − (dxz + dyz)/2 − dz² is −0.48, with z along the axis of Vzz. These counts move charge from anions to cations, so they compare only between sites with like neighbours, and to about 0.03 electron. A positive imbalance makes Vzz more positive, but uneven p orbitals, which aren't counted, often outweigh it.", "At Sr and C, a coarser mesh of k-points may change the gradient by up to a quarter, or by 0.04 × 10²¹ V/m² where it is small.", "Where the asymmetry is near 1, Vzz's sign and axis say little."]}, "run_times": {"this_property": ["r²SCAN single point with electric field gradients, 2 runs (10 atoms): 9 s (1,372 k-points) and 14 s (2,880 k-points) on 16 vCPUs (AMD EPYC).", "r²SCAN single point (10 atoms, 9×9×9 k-mesh): 24 s on 4 vCPUs (AMD EPYC).", "Together these used 7.7 vCPU-minutes."]}}